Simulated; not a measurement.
{"formula": "U4PuO10", "space_group": "R-3m", "property": "a calculation that gave no result", "of": {"calculation": "relaxation and ground state"}, "method": {"name": "r²SCAN+U (U = 1 eV on uranium)", "program": "dft"}, "structure": {"left_out_as_possibly_compressed": true, "relaxed_in": null, "starting_structure": "a calculated one from the Alexandria database"}, "notes_on_the_results": {"notes": ["It was stopped before it finished."]}, "run_times": {"relaxation_and_ground_state": ["The learned potential PET-OMat, first guess at the structure, which DFT may not use (15 atoms): 9 s on 4 vCPUs (AMD EPYC).", "r²SCAN+U single point, 4 runs (15 atoms, spin-polarised): from 82 s (64 k-points) to 15 min (48 k-points) on 4 vCPUs (Intel Xeon), summing to 33 min.", "r²SCAN+U single point, 28 runs (spin-polarised): from 1.7 min (15 atoms, 144 k-points, light settings) to 78 min (30 atoms, 72 k-points, light settings) on 16 vCPUs, summing to 3.9 h.", "r²SCAN+U single point, 2 runs (spin-polarised): 56 min (15 atoms, 640 k-points) and 4.2 h (30 atoms, 320 k-points) on 32 vCPUs (Intel Xeon).", "r²SCAN+U single point, with its SCF unconverged, 2 runs (15 atoms, spin-polarised): 4.0 min (48 k-points) and 15 min (64 k-points) on 4 vCPUs (Intel Xeon).", "r²SCAN+U single point, with its SCF unconverged (30 atoms, 320 k-points, spin-polarised): 39 min on 32 vCPUs (Intel Xeon).", "r²SCAN+U single point, with its SCF unconverged (15 atoms, 640 k-points, spin-polarised): 23 min on 16 vCPUs (Intel Xeon).", "r²SCAN+U search for the lowest filling of the orbitals, 2 runs (15 atoms, spin-polarised, light settings): 13 min (16 k-points) and 20 min (15 k-points) on 4 vCPUs (Intel Xeon).", "r²SCAN+U relaxation, with its SCF unconverged, 11 runs (spin-polarised): from 4.4 min (30 atoms, 100 k-points) to 58 min (30 atoms, 320 k-points) on 16 vCPUs (Intel Xeon), summing to 2.7 h.", "r²SCAN+U relaxation, 5 runs (15 atoms, spin-polarised): from 23 min (200 k-points, 9 steps) to 94 min (520 k-points, 9 steps) on 16 vCPUs (Intel Xeon), summing to 4.5 h.", "r²SCAN+U relaxation, 7 runs (spin-polarised): from 33 min (15 atoms, 507 k-points, 3 steps) to 2.7 h (15 atoms, 200 k-points, 30 steps) on 32 vCPUs, summing to 9.7 h.", "r²SCAN+U relaxation, unfinished (30 atoms, 96 k-points, spin-polarised): 5.0 h on 32 vCPUs (Intel Xeon).", "r²SCAN+U relaxation, out of memory (30 atoms, 320 k-points, spin-polarised): 10 s on 32 vCPUs (Intel Xeon).", "Together these used 845 vCPU-hours."]}}